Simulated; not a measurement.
{"material": "Pnma Co₂Si(001) on C2/m TaTe₂(20-1)", "family": "joints between two conductors", "design": {"substrate": "TaTe2", "film": "Co2Si", "fit": 1}, "method": "One abrupt interface between two stoichiometric slabs in vacuum, at 0 K, with the film strained to the substrate. Indices are on the axes of each space group's standard setting. Each crystal was relaxed beforehand in r²SCAN+rVV10 in VASP. The learned potential PET-MAD ranked its faces and endings, and with D3 chose the arrangement, and but for magnetic metals and some other magnets set the film's thinning and inner displacements and each slab's far face, which DFT holds as they are. r²SCAN+rVV10 in our DFT code (PAW, 480 eV, dipole correction) relaxed up to 6 Å on each side of the interface, and the same atoms of each slab alone, for up to three pairs of endings. The values are those of the pair with the highest work of separation less the cost of its two cuts, which is the potential's less what the bare slabs gain in DFT.", "check_against_measurements": {"summary": "The works were compared with published values for 30 pairs. The 6 pairs of solid elements, whose values rest on estimated surface energies, were 0.27 J/m² off (root mean square), but the 24 of a metal on a carbide, nitride or boride, mostly measured as liquid drops and then raised by 28% (the median by which the solid metals' calculated surface energies exceed their liquids' measured surface tensions), were 1.3 J/m² too high on average, and their differences hardly beat predicting none (1.15 against 1.26 J/m²). The work functions of 41 faces, nearly all of elements, were 0.31 eV off, and 0.11 eV too low on average. Works between other compounds, and the distance, are unchecked. About a fifth of the library was added after this comparison: most of its magnets, ordered alloys and semimetals, every crystal of over 24 atoms, and those with Pr, Nd or a noble gas.", "properties": {"work of separation": {"bar": "missed, with an error in a change of 1.18 J/m², against a bar of 0.45 and 1.44 for predicting no change", "least_change_taken_as_resolved": "1.45 J/m²"}, "contact potential": {"bar": "missed, with an error in a change of 0.41 eV, against a bar of 0.30 and 0.82 for predicting no change", "least_change_taken_as_resolved": "0.45 eV"}}}, "warnings": ["Co₂Si is taken to have no magnetic order, and so has no spin here, whether or not r²SCAN would give it a moment.", "Nothing tests how far the two crystals would react in time, or whether this interface could be grown. Other faces, endings or oxygen contents can give very different values."], "substrate": {"formula": "TaTe2", "space_group": "C2/m", "lattice_lengths_A": [14.91, 3.671, 9.456], "face": "(20-1)", "cells_in_the_ending": 1, "outer_planes_before_relaxing": "Te₂, Te at 0.6 Å, Ta₃ at 2.0 Å", "on_the_relaxed_bare_face": "each element's outermost atom lies at a depth of 0.0 Å for Te and 1.9 Å for Ta", "bare_work_function_eV": 4.94}, "film": {"formula": "Co2Si", "space_group": "Pnma", "lattice_lengths_A": [4.798, 3.659, 6.982], "face": "(001)", "cells_in_the_ending": 1, "outer_planes_before_relaxing": "CoSi, Co at 1.1 Å, Co at 1.5 Å, CoSi at 2.4 Å", "on_the_relaxed_bare_face": "each element's outermost atom lies at a depth of 0.0 Å for Co and 0.2 Å for Si", "note": "The lattice lengths are the unstrained crystal's, and the bare levels the strained film's.", "bare_work_function_eV": 4.8}, "fit": "4 cells of Co₂Si(001) on 2 of TaTe₂(20-1), with [010] along [010], in 71.0 Å² and 132 atoms; the film is strained by +0.8% and +0.3% in the plane and −0.3% along its normal", "values": {"work_of_separation_J_per_m2": 1.08, "shortest_distance_across_A": 2.43, "contact_potential_eV": -0.14}, "standard_errors": {}, "definitions": {"work_of_separation_J_per_m2": "The energy to part the interface into two relaxed slabs, with the film still strained.", "shortest_distance_across_A": "The shortest distance between an atom of the substrate and one of the film.", "contact_potential_eV": "The film's work function less the substrate's, on the bare faces that join."}, "search": ["the learned potential PET-MAD, with D3's dispersion, relaxed 32 placings, and has a work of separation of 1.40 J/m² for this one", "TaTe₂ ends, before relaxing and in one cell of its face, in Te₂, Te at 0.6 Å, Ta₃ at 2.0 Å", "Co₂Si ends, before relaxing and in one cell of its face, in CoSi, Co at 1.1 Å, Co at 1.5 Å, CoSi at 2.4 Å"], "other_endings": [], "bonding": "shortest distance across 2.43 Å (Co–Te, the film's atom first); contacts within 1.17 times their covalent radii and 0.7 Å of both atoms' shortest: Co–Te 11.3 per nm² at 2.43–2.73 Å, Si–Te 1.4 per nm² at 2.75 Å", "structure": {"cell_A": [[3.671, 0.0, 0.0], [0.0, 19.352, 0.0], [0.0, 0.0, 40.32]], "symbols": "Te Te Te Ta Ta Ta Te Te Te Te Te Te Ta Ta Ta Te Te Te Te Te Te Ta Ta Ta Te Te Te Te Te Te Ta Ta Ta Te Te Te Co Si Co Co Si Co Co Si Co Co Si Co Co Si Co Co Si Co Co Si Co Co Si Co Co Si Co Co Si Co Co Si Co Co Si Co Co Si Co Co Si Co Co Si Co Co Si Co Co Si Co Co Si Co Co Si Co Co Si Co Co Si Co Co Si Co Co Si Co Co Si Co Co Si Co Co Si Co Co Si Co Co Si Co Co Si Co Co Si Co Co Si Co Co Si Co", "substrate_atoms": 36, "positions_from_the_learned_potential_A": [[3.66, 8.56, 7.43], [1.83, 5.48, 7.47], [3.66, 2.15, 7.93], [1.83, 9.24, 9.34], [3.66, 6.46, 9.39], [1.83, 3.7, 9.45], [1.82, 1.12, 10.83], [1.83, 7.43, 11.31], [3.66, 4.38, 11.37], [3.66, 1.87, 14.16], [3.65, 8.91, 14.3], [1.82, 5.42, 14.55], [1.82, 2.86, 15.93], [3.66, 19.12, 16.27], [3.65, 6.94, 16.08], [3.65, 4.36, 17.44], [1.82, 1.11, 17.94], [1.81, 7.5, 18.0], [1.83, 18.23, 7.43], [3.66, 15.16, 7.47], [1.83, 11.82, 7.93], [3.67, 18.92, 9.34], [1.83, 16.14, 9.39], [3.66, 13.37, 9.45], [3.66, 10.79, 10.83], [3.67, 17.11, 11.31], [1.83, 14.06, 11.37], [1.82, 11.87, 14.35], [1.82, 18.22, 14.35], [3.66, 15.07, 14.95], [3.66, 12.48, 16.29], [1.81, 9.78, 16.28], [1.82, 16.61, 16.5], [1.82, 14.07, 17.74], [3.65, 10.85, 18.43], [3.66, 17.23, 18.5], [3.65, 9.17, 32.89], [3.65, 11.52, 32.74], [1.81, 7.94, 31.99], [1.81, 10.4, 31.63], [3.65, 9.27, 30.72], [3.65, 11.77, 30.46], [1.81, 8.58, 29.62], [1.81, 11.12, 29.35], [3.65, 10.01, 28.53], [3.65, 12.43, 28.1], [1.81, 8.74, 27.33], [1.81, 11.02, 27.05], [3.65, 9.36, 26.14], [3.65, 11.64, 25.87], [1.81, 7.95, 25.13], [1.81, 10.39, 24.66], [3.65, 9.26, 23.88], [3.65, 11.81, 23.58], [1.81, 8.59, 22.79], [1.81, 11.14, 22.44], [3.65, 9.97, 21.63], [3.65, 12.38, 21.18], [1.81, 8.79, 20.59], [1.81, 11.0, 20.16], [3.65, 14.01, 32.89], [3.65, 16.35, 32.74], [1.81, 12.78, 31.99], [1.81, 15.23, 31.63], [3.65, 14.11, 30.72], [3.65, 16.61, 30.46], [1.81, 13.42, 29.62], [1.81, 15.96, 29.35], [3.65, 14.85, 28.53], [3.65, 17.27, 28.1], [1.81, 13.57, 27.33], [1.81, 15.86, 27.05], [3.65, 14.19, 26.14], [3.65, 16.48, 25.87], [1.81, 12.8, 25.09], [1.81, 15.22, 24.61], [3.65, 14.12, 23.81], [3.65, 16.59, 23.49], [1.81, 13.46, 22.69], [1.81, 15.99, 22.2], [3.65, 14.81, 21.44], [3.65, 17.35, 20.99], [1.81, 13.55, 20.45], [1.81, 15.77, 19.85], [3.65, 18.85, 32.89], [3.65, 1.84, 32.74], [1.81, 17.62, 31.99], [1.81, 0.72, 31.63], [3.65, 18.95, 30.72], [3.65, 2.1, 30.46], [1.81, 18.26, 29.62], [1.81, 1.45, 29.35], [3.65, 0.34, 28.53], [3.65, 2.75, 28.1], [1.81, 18.41, 27.33], [1.81, 1.35, 27.05], [3.65, 19.03, 26.14], [3.65, 1.97, 25.87], [1.81, 17.61, 25.1], [1.81, 0.68, 24.68], [3.65, 18.87, 23.88], [3.65, 2.15, 23.61], [1.81, 18.24, 22.74], [1.81, 1.47, 22.54], [3.65, 0.38, 21.66], [3.65, 2.81, 21.24], [1.81, 18.76, 20.64], [1.81, 1.63, 20.31], [3.65, 4.34, 32.89], [3.65, 6.68, 32.74], [1.81, 3.1, 31.99], [1.81, 5.56, 31.63], [3.65, 4.44, 30.72], [3.65, 6.94, 30.46], [1.81, 3.74, 29.62], [1.81, 6.29, 29.35], [3.65, 5.18, 28.53], [3.65, 7.59, 28.1], [1.81, 3.9, 27.33], [1.81, 6.18, 27.05], [3.65, 4.52, 26.14], [3.65, 6.81, 25.87], [1.81, 3.12, 25.11], [1.81, 5.53, 24.68], [3.65, 4.43, 23.85], [3.65, 6.95, 23.61], [1.81, 3.8, 22.74], [1.81, 6.28, 22.49], [3.65, 5.18, 21.57], [3.65, 7.59, 21.28], [1.81, 4.06, 20.45], [1.82, 6.38, 20.25]], "relaxed_positions_A": [[3.66, 8.56, 7.43], [1.83, 5.48, 7.47], [3.66, 2.15, 7.93], [1.83, 9.24, 9.34], [3.66, 6.46, 9.39], [1.83, 3.7, 9.45], [1.82, 1.12, 10.83], [1.83, 7.43, 11.31], [3.66, 4.38, 11.37], [3.65, 1.85, 14.07], [3.65, 8.85, 14.28], [1.82, 5.36, 14.5], [1.82, 2.76, 15.86], [3.65, 19.11, 16.24], [3.65, 6.86, 16.03], [3.65, 4.27, 17.38], [1.82, 1.1, 17.94], [1.82, 7.39, 17.97], [1.83, 18.23, 7.43], [3.66, 15.16, 7.47], [1.83, 11.82, 7.93], [3.67, 18.92, 9.34], [1.83, 16.14, 9.39], [3.66, 13.37, 9.45], [3.66, 10.79, 10.83], [3.67, 17.11, 11.31], [1.83, 14.06, 11.37], [1.82, 11.81, 14.33], [1.82, 18.19, 14.32], [3.65, 15.02, 14.89], [3.65, 12.42, 16.25], [1.82, 9.71, 16.31], [1.82, 16.54, 16.43], [1.82, 14.02, 17.72], [3.65, 10.8, 18.38], [3.65, 17.21, 18.44], [3.65, 9.19, 32.92], [3.65, 11.53, 32.77], [1.81, 7.96, 32.02], [1.81, 10.41, 31.66], [3.65, 9.29, 30.75], [3.65, 11.79, 30.49], [1.81, 8.6, 29.65], [1.81, 11.14, 29.38], [3.65, 10.03, 28.56], [3.65, 12.45, 28.12], [1.81, 8.76, 27.36], [1.81, 11.04, 27.08], [3.65, 9.38, 26.17], [3.65, 11.66, 25.9], [1.81, 7.99, 25.14], [1.81, 10.43, 24.69], [3.65, 9.28, 23.9], [3.65, 11.81, 23.59], [1.81, 8.62, 22.81], [1.81, 11.15, 22.43], [3.65, 9.96, 21.61], [3.65, 12.38, 21.18], [1.81, 8.76, 20.59], [1.81, 10.98, 20.15], [3.65, 14.03, 32.92], [3.65, 16.37, 32.77], [1.81, 12.8, 32.02], [1.81, 15.25, 31.66], [3.65, 14.13, 30.75], [3.65, 16.63, 30.49], [1.81, 13.44, 29.65], [1.81, 15.98, 29.38], [3.65, 14.87, 28.56], [3.65, 17.29, 28.12], [1.81, 13.59, 27.36], [1.81, 15.88, 27.08], [3.65, 14.21, 26.17], [3.65, 16.5, 25.9], [1.81, 12.84, 25.1], [1.81, 15.24, 24.63], [3.65, 14.12, 23.83], [3.65, 16.58, 23.5], [1.81, 13.47, 22.69], [1.81, 16.0, 22.19], [3.65, 14.8, 21.42], [3.65, 17.34, 20.96], [1.81, 13.53, 20.42], [1.81, 15.75, 19.83], [3.65, 18.87, 32.92], [3.65, 1.86, 32.77], [1.81, 17.64, 32.02], [1.81, 0.74, 31.66], [3.65, 18.97, 30.75], [3.65, 2.12, 30.49], [1.81, 18.28, 29.65], [1.81, 1.47, 29.38], [3.65, 0.36, 28.56], [3.65, 2.77, 28.12], [1.81, 18.43, 27.36], [1.81, 1.37, 27.08], [3.65, 19.05, 26.17], [3.65, 1.99, 25.9], [1.81, 17.63, 25.12], [1.81, 0.71, 24.68], [3.65, 18.86, 23.9], [3.65, 2.15, 23.62], [1.81, 18.23, 22.75], [1.81, 1.5, 22.53], [3.65, 0.37, 21.68], [3.65, 2.82, 21.24], [1.81, 18.77, 20.65], [1.81, 1.63, 20.3], [3.65, 4.35, 32.92], [3.65, 6.7, 32.77], [1.81, 3.12, 32.02], [1.81, 5.58, 31.66], [3.65, 4.45, 30.75], [3.65, 6.96, 30.49], [1.81, 3.76, 29.65], [1.81, 6.31, 29.38], [3.65, 5.19, 28.56], [3.65, 7.61, 28.12], [1.81, 3.92, 27.36], [1.81, 6.2, 27.08], [3.65, 4.54, 26.17], [3.65, 6.83, 25.9], [1.81, 3.15, 25.12], [1.81, 5.57, 24.7], [3.65, 4.44, 23.88], [3.65, 6.97, 23.64], [1.81, 3.82, 22.74], [1.81, 6.3, 22.49], [3.65, 5.17, 21.57], [3.65, 7.59, 21.31], [1.81, 4.06, 20.44], [1.81, 6.36, 20.26]], "largest_force_eV_per_A": 0.029}, "notes_on_the_results": {"warnings": ["Co₂Si relaxed to a volume 6% under that of the measured structure from which it started."]}, "run_times": ["structure search with the learned potential PET-MAD and D3 (132 atoms): 254 s on 16 vCPUs (AMD EPYC).", "r²SCAN+rVV10 relaxation of a slab in our DFT code, 3 runs (36 to 132 atoms): 76 to 622 s each on 16 vCPUs (Intel Xeon).", "r²SCAN+rVV10 single point of a slab in our DFT code, 3 runs (36 to 132 atoms): 66 to 340 s each on 16 vCPUs (Intel Xeon)."]}